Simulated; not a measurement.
{"formula": "NiPt3Cu2", "space_group": "P4/mmm", "property": "plasma frequency and Fermi velocity", "method": {"name": "r²SCAN", "program": "The DFT code and BoltzTraP2 26.3.1", "known_error": "In our tests on 28 metals, its plasma frequencies missed the measured ones by 13% in the median and were mostly too high, most of all in the magnets Fe and FeSn, at 1.7 and 2.6 times the measured."}, "notes": ["BoltzTraP2 interpolated the bands from 1190 irreducible k-points. The sums over the Fermi surface are at 300 K, without spin–orbit coupling. The plasma frequency is Drude's, unscreened. All electrons are taken to have one mean free path λ, which isn't calculated. Correlations that make electrons heavier are left out.", "These are the figures of the magnetic order that is given, and can change much with that order.", "The remaining notes are on the crystal's structure and ground state.", "r²SCAN can give a metal moments that are too large, or that the real one lacks, and can choose the wrong order."], "caution": "The crystal's structure or ground state is in some doubt; see the notes after the results.", "values": {"plasma_frequency_eV": 5.52, "rms_fermi_velocity_1e5_m_per_s": 4.84, "resistivity_times_mean_free_path_1e-16_ohm_m2": 8.93, "lowest_plasma_frequency_eV": 3.94, "highest_plasma_frequency_eV": 6.16, "resistivity_times_mean_free_path_along_best_axis_1e-16_ohm_m2": 6.98, "resistivity_times_mean_free_path_along_worst_axis_1e-16_ohm_m2": 20.3}, "structure": {"cell": {"a": 2.742, "c": 10.671}, "sites": [["Ni", "1a", 0, 0, 0], ["Pt", "1d", 0.5, 0.5, 0.5], ["Pt", "2h", 0.5, 0.5, 0.1624], ["Cu", "2g", 0, 0, 0.3324]], "relaxed_in": "r²SCAN", "starting_structure": "a calculated one from the Alexandria database"}, "ground_state": {"method": "r²SCAN", "program": "dft", "energy_above_hull_meV_per_atom": 12, "magnetic_order": "antiferromagnetic", "kind_of_order_is_decided_in_this_method": false}, "notes_on_the_results": {"notes": ["The plasma frequency is 6.16 eV in the ab plane and 3.94 along c, with a root mean square of 5.52. On their own k-mesh, these sums have 0.67 states per eV and atom at the Fermi level.", "The resistivity times λ is 6.98 × 10⁻¹⁶ Ω m² in the ab plane and 20.3 along c, with a harmonic mean of 8.93.", "The remaining notes are on the crystal's structure and ground state.", "The magnetic order is undecided, since the lowest states are too close to rank with confidence."]}, "run_times": {"this_property": ["r²SCAN single point with band energies, 23 runs (24 atoms, 324 k-points, spin-polarised): from 57 s to 2.1 min (both of those: bands at 170 k-points) on 16 vCPUs (AMD EPYC), summing to 37 min.", "BoltzTraP2, band interpolation and Boltzmann transport, 5 runs (24 atoms, 86 bands): from 16 s (49 irreducible k-points) to 44 s (1,190 irreducible k-points) on 4 vCPUs (Intel Xeon), summing to 2.1 min.", "Together these used 10 vCPU-hours."]}}